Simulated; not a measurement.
{"formula": "InN", "space_group": "P6_3mc", "property": "the electronic and static permittivities, Born charges and optical vibrations at Γ", "method": {"name": "the dielectric response, starting from the crystal as relaxed in HSE06+D3", "program": "our DFT code", "run_in": "HSE06+D3", "as_run": ["Our DFT code calculated the response to a field and the vibrations at Γ by perturbation theory in HSE06+D3, for the relaxed crystal."], "by_quantity": ["birefringence: HSE06+D3, of the electrons alone, at long wavelengths; in size", "refractive index: HSE06+D3, of the electrons alone, at long wavelengths"], "in_general": "Perturbation theory gives the electronic permittivity and, except in most magnets, the Born charges. Where it can't take the ground state's functional, another stands in. Harmonic vibrations give the ions' part. Against measurements, r²SCAN's electronic permittivity was typically 5% off (HSE06's 2%), at worst 31% high or 66% low, and the top frequency 3%. Across 120 crystals, r²SCAN's static permittivity was typically 4% off below 20, and 21% above. Our DFT code gives the electrons' response and force constants. A repeat uses VASP. Our own scripts take slopes where runs give only forces or Berry phases, impose symmetry and sum rules, find the modes, and apply Gonze and Lee's formulas."}, "notes": ["Our DFT code calculated the response to a field and the vibrations at Γ by perturbation theory in HSE06+D3, for the relaxed crystal."], "values": {"electronic_permittivity": 6.94, "static_permittivity": 11.7, "refractive_index": 2.634, "birefringence": 0.036, "lowest_optical_vibration_at_Γ_in_cm⁻¹": 89, "highest_vibration_at_Γ_without_the_longitudinal_shift_in_cm⁻¹": 609, "highest_vibration_at_Γ_with_the_longitudinal_shift_in_cm⁻¹": 632}, "structure": {"cell": {"a": 3.51, "c": 5.652}, "sites": [["In", "2b", "1/3", "2/3", 0], ["N", "2b", "1/3", "2/3", 0.3798]], "relaxed_in": "HSE06+D3", "starting_structure": "a measured one from the Crystallography Open Database"}, "notes_on_the_results": {"notes": ["Electronic permittivity ε∞, with the ions held: 6.87 in the plane of a and b and 7.06 along c, with a mean of 6.94. Well below the gap and above the vibrations, the mean gives a refractive index of 2.634, and the birefringence is 0.036, with the higher index for a field along c.", "Born charges in e, as means over directions: In +2.91, N −2.91. For a shift and a field along c they are +3.01 and −3.01.", "Static permittivity, with the ions free and the cell held: 11.3 in the plane of a and b and 12.5 along c, with a mean of 11.7. Of the 4.74 that the ions add to the mean, 2.92 comes from the vibration at 494 cm⁻¹ (kinetic energy 89% N and 11% In) and 1.83 from that at 464 cm⁻¹ (89% N and 11% In). The polar vibrations' mean frequency, weighted by what each adds and taken over inverse squares, is 482 cm⁻¹.", "Optical vibrations at Γ, without the longitudinal shift, in cm⁻¹: 89 (×2), 234, 464*, 494* (×2), 512 (×2), 609. Those marked * are infrared-active. The lowest one's kinetic energy is 92% In, and the highest one's 99% N. With the field that a long polar wave brings, the highest frequency in any direction is 632 cm⁻¹, and that vibration's kinetic energy is 89% N and 11% In."]}, "run_times": {"this_calculation": ["Our DFT code, HSE06+D3 DFPT Γ-point phonons with their ground state (4 atoms, 847 k-points): 1.9 min on 32 vCPUs (AMD EPYC).", "Our DFT code, HSE06 single point (4 atoms, 144 k-points): 7 s on 16 vCPUs (Intel Xeon).", "Our DFT code, HSE06 DFPT permittivity and Born charges with their ground state (4 atoms, 144 k-points, 2,560-point non-uniform k-mesh for the field's response in a reduced basis, 48-point k-mesh for the exact exchange in that response): 9.0 min on 16 vCPUs (Intel Xeon).", "Together these used 3.4 vCPU-hours."]}}